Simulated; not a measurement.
{"formula": "La2MnGaO6", "space_group": "P2_1/c", "property": "dielectric response", "method": {"name": "r²SCAN+U (U = 1.7 eV on Mn) finite displacements for the vibrations and the Born charges, by forces and Berry phases, and HSE06 perturbation theory for the electronic permittivity, at 0 K, in its magnetic order", "program": "dft", "known_error": "In our tests of this method on magnetic insulators in which HSE06 gave a value, most of them with a U, the electronic permittivity was typically 5% from the measured one (12 crystals, whose mean errors reached 10%), and the static one typically 7% (15, many measured at room temperature, whose mean errors reached 21%)."}, "notes": ["Perturbation theory here doesn't take r²SCAN with spin, so the electronic permittivity is HSE06's, on the same structure.", "The indices and the reflectance, at normal incidence, hold well below the gap and above the vibrations, and the polarisability is by Clausius and Mossotti's relation. A single permittivity is a mean over directions, and the single index and the reflectance follow from the mean electronic permittivity. The principal indices are listed lowest first, and the birefringence is their spread.", "Tensors have x along a and y in the plane of a and b, and a Born tensor is that of the atom at its site's listed position, with a row for each direction of the field. An element's sites are numbered in the structure's order.", "The listed frequencies are harmonic, at Γ and transverse, with each degenerate set given once. Stability away from Γ wasn't calculated.", "The remaining notes are on the crystal's structure and ground state.", "In our tests on oxides, the gap in r²SCAN with a U missed measured ones by 0.5 eV on average, and was about as often too wide as too narrow.", "r²SCAN+U can choose the wrong magnetic order, or give one to a crystal that really has none."], "caution": "Some of these results are doubtful; see the notes after them.", "values": {"static_permittivity": 25.4, "electronic_permittivity": 4.73, "ionic_permittivity": 20.7, "refractive_index": 2.17, "principal_refractive_indices": [2.098, 2.192, 2.23], "birefringence": 0.132, "reflectance_below_the_gap": 0.137, "electronic_polarisability_Å3_per_formula_unit": 16.0, "static_permittivity_tensor": [[24.5, 0, 0.3], [0, 29.0, 0], [0.3, 0, 22.9]], "electronic_permittivity_tensor": [[4.92, 0, -0.17], [0, 4.81, 0], [-0.17, 0, 4.46]], "born_charges_e": [{"site": "La", "mean": 4.29, "tensor": [[4.54, 0.24, -0.22], [0.12, 4.21, 0.01], [-0.11, 0, 4.12]]}, {"site": "Mn", "mean": 3.2, "tensor": [[3.44, 0.09, -0.29], [0.02, 3.39, 0.06], [-0.44, -0.01, 2.77]]}, {"site": "Ga", "mean": 3.69, "tensor": [[3.98, 0.19, 0.19], [-0.1, 3.88, -0.11], [0.02, -0.01, 3.2]]}, {"site": "O1", "mean": -2.56, "tensor": [[-2.57, 0.56, 0.14], [0.54, -2.83, -0.2], [0.07, -0.16, -2.27]]}, {"site": "O2", "mean": -2.56, "tensor": [[-2.82, -0.5, 0.13], [-0.54, -2.59, 0.04], [0.1, -0.07, -2.26]]}, {"site": "O3", "mean": -2.62, "tensor": [[-2.86, 0.15, 0.01], [0.19, -2.42, 0.01], [0.14, 0.05, -2.57]]}], "infrared_active_frequencies_cm-1": [82, 117, 128, 152, 153, 159, 160, 170, 208, 220, 237, 237, 248, 260, 265, 278, 297, 305, 307, 319, 355, 358, 368, 378, 391, 416, 494, 535, 548, 562, 565, 585, 593], "permittivity_that_each_adds": [0.09, 0.04, 0.69, 3.39, 0.82, 0.0, 2.51, 2.32, 0.0, 0.07, 0.59, 1.56, 1.48, 1.07, 0.28, 1.42, 0.31, 0.01, 0.8, 0.49, 0.47, 0.0, 1.17, 0.32, 0.09, 0.06, 0.03, 0.01, 0.13, 0.0, 0.3, 0.01, 0.18], "other_optical_frequencies_cm-1": [74, 104, 127, 135, 136, 139, 153, 164, 178, 236, 287, 314, 316, 349, 390, 391, 401, 418, 430, 435, 498, 570, 673, 691], "highest_polar_longitudinal_frequency_cm-1": 695}, "structure": {"cell": {"a": 5.471, "b": 5.462, "c": 9.683, "beta": 123.35}, "sites": [["La", "4e", 0.2407, 0.0257, 0.7483], ["Mn", "2a", 0, 0, 0], ["Ga", "2d", 0.5, 0, 0.5], ["O", "4e", 0.1763, 0.2247, 0.4603], ["O", "4e", 0.2319, 0.717, 0.4582], ["O", "4e", 0.3406, 0.0111, 0.2659]], "relaxed_in": "r²SCAN+U (U = 1.7 eV on Mn)", "starting_structure": "a calculated one from the Materials Project"}, "ground_state": {"method": "r²SCAN+U", "program": "dft", "energy_above_hull_meV_per_atom": 15, "magnetic_order": "ferromagnetic"}, "notes_on_the_results": {"notes": ["Of the 20.7 that the ions add to the mean permittivity, 3.39 comes from the vibration at 152 cm⁻¹ (kinetic energy 45% La, 25% O and 20% Ga), 2.51 from that at 160 cm⁻¹ (38% La, 25% O, 23% Ga and 14% Mn) and 2.32 from that at 170 cm⁻¹ (41% La, 24% Ga, 23% O and 12% Mn). The lowest vibration that adds 0.1 or more is at 128 cm⁻¹ (74% La and 19% Ga), and adds 0.69. The polar vibrations' mean frequency, weighted by what each adds and taken over inverse squares, is 195 cm⁻¹.", "The lowest optical vibration's kinetic energy is 79% La and 21% O, and the highest one's 100% O.", "Where the gap without exact exchange is narrow or closed, as it is here, HSE06's electronic permittivity can be far off.", "The structure's symmetry forbids piezoelectricity.", "For comparison, the crystal was relaxed again and calculated wholly in PBEsol, with a U of 3.9 eV on Mn. Its volume there is 0.9% smaller. Its gap on the k-mesh is then 0.99 eV. That gives a mean electronic permittivity of 5.82 and a static one of 25.9, with the lowest vibration at 78 cm⁻¹. That relaxation, and any run in PBEsol with phonons or Berry phases, count in this record's times, but not in its values.", "The remaining notes are on the crystal's structure and ground state.", "The gap depends on the magnetic order: on the k-points of the final runs in r²SCAN+U, an order with opposed spins at +1.0 meV per Mn has a gap about 0.4 eV wider than the given order's."]}, "run_times": {"this_property": ["r²SCAN+U finite-difference Γ-point phonons with their ground state (20 atoms, 75 k-points, spin-polarised): 12 min on 16 vCPUs (Intel Xeon).", "r²SCAN+U single point with Berry-phase polarisation, 31 runs (20 atoms, 144 k-points, spin-polarised): 29 to 85 s each on 16 vCPUs, summing to 28 min.", "HSE06 single point (20 atoms, 24 k-points, spin-polarised): 3.2 min on 16 vCPUs (Intel Xeon).", "HSE06 DFPT permittivity and Born charges with their ground state (20 atoms, 24 k-points, further k-points of its own for the field's response, spin-polarised): 4.4 min on 32 vCPUs (Intel Xeon).", "PBEsol+U single point, 4 runs (20 atoms, spin-polarised): from 12 s (24 k-points, light settings) to 17 s (36 k-points) on 4 vCPUs (AMD EPYC), summing to 57 s.", "PBEsol+U single point (20 atoms, 150 k-points, spin-polarised): 16 s on 16 vCPUs (AMD EPYC).", "PBEsol+U search for the lowest filling of the orbitals, 2 runs (20 atoms, 12 k-points, spin-polarised, light settings): 11 to 12 s each on 4 vCPUs (AMD EPYC).", "PBEsol+U relaxation (20 atoms, 36 k-points, spin-polarised, 7 steps): 15 s on 16 vCPUs (AMD EPYC).", "PBEsol+U single point with band energies, 3 runs (20 atoms, 150 k-points, spin-polarised): from 15 s (bands at 9 k-points) to 29 s (bands at 181 k-points) on 16 vCPUs (AMD EPYC), summing to 66 s.", "PBEsol+U DFPT Γ-point phonons, permittivity and Born charges with their ground state (20 atoms, 96 k-points, further k-points of its own for the field's response, spin-polarised): 4.8 min on 16 vCPUs (Intel Xeon).", "Together these used 16 vCPU-hours."]}}